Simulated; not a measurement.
{"series": "Capture at the levels of Ba_Hf–F_O in monoclinic HfO₂", "what_changes": "the charge", "about": "These values are gathered from the members' own records, and the series may have further members that aren't given here. A pair of members is compared in the methods that have both. The methods disagree on it if two put it in opposite orders, each by more than any stated margin, and it's otherwise too close to tell if one is within that margin. Signs are counted likewise. A percentage is null where the mean size is within the margin. Agreement between methods doesn't show that they're right.", "quantities": [{"quantity": "the level above the valence band, in eV", "methods_and_checks": ["DFT, in supercells of 120 to 224 sites, with the screened hybrid HSE06, r²SCAN with 1/ε∞ of exact exchange (DD-r²SCAN), the middle-range hybrid HISS and plain r²SCAN. Each has its own band edges and its own curves, along the line between the two charges' minima. A small v is a vacancy. HSE06's levels passed their lab check, missing 55 measured ones, mostly in Si, Ge and GaN, by 0.13 eV on average (10% of the gap), while HISS's and r²SCAN's failed it. HSE06's differences within a host missed by 0.14 eV, nearly their own mean size, its only three in oxides were about 0.4 eV too shallow, and no gate oxide or silicon nitride was checked."], "members": [{"member": "(+2/+1)", "note": "It lies on site 2 of O's 2 kinds (3 Hf at a mean 2.08 Å in the crystal). Its own record has further notes. It's outside the gap in r²SCAN.", "HSE06": 0.53, "DD-r²SCAN": 0.99, "HISS": 1.01}, {"member": "(+1/0)", "note": "It lies on site 2 of O's 2 kinds (3 Hf at a mean 2.08 Å in the crystal). 0 is never the stable charge. Its own record has further notes.", "HSE06": 1.44, "DD-r²SCAN": 1.76, "HISS": 2.04, "r²SCAN": 0.5}, {"member": "(0/-1)", "note": "It lies on site 2 of O's 2 kinds (3 Hf at a mean 2.08 Å in the crystal). 0 is never the stable charge.", "HSE06": 1.36, "DD-r²SCAN": 1.83, "HISS": 1.82, "r²SCAN": 0.71}, {"member": "(-2/-3)", "note": "It lies on site 2 of O's 2 kinds (3 Hf at a mean 2.08 Å in the crystal). -2 is never the stable charge. Its own record has further notes. In Ba_Hf–F_O(-2), F has left its site. In Ba_Hf–F_O(-3), F has left its site. It's outside the gap in r²SCAN.", "HSE06": 5.54, "DD-r²SCAN": 6.09, "HISS": 6.31, "r²SCAN": 4.7}]}, {"quantity": "the mean of the two charges' relaxation energies, in eV", "methods_and_checks": ["DFT, in supercells of 120 to 224 sites, with the screened hybrid HSE06, r²SCAN with 1/ε∞ of exact exchange (DD-r²SCAN), the middle-range hybrid HISS and plain r²SCAN. Each has its own band edges and its own curves, along the line between the two charges' minima. A small v is a vacancy. These missed their lab check: 20 in HSE06, mostly in GaN, were too large by 0.17 eV on average (53% of their mean), as an offset and not a factor, though changes within a host were good to 28%."], "members": [{"member": "(+2/+1)", "note": "It lies on site 2 of O's 2 kinds (3 Hf at a mean 2.08 Å in the crystal). Its own record has further notes. HSE06's, DD-r²SCAN's and r²SCAN's rest on an extended curve.", "DD-r²SCAN": 1.39, "HISS": 1.47}, {"member": "(+1/0)", "note": "It lies on site 2 of O's 2 kinds (3 Hf at a mean 2.08 Å in the crystal). 0 is never the stable charge. Its own record has further notes. In r²SCAN the relaxation energy of Ba_Hf–F_O(+1) is from a calculated point that the curves leave out, where the carrier has partly spread.", "HSE06": 3.12, "DD-r²SCAN": 3.25, "HISS": 3.62}, {"member": "(0/-1)", "note": "It lies on site 2 of O's 2 kinds (3 Hf at a mean 2.08 Å in the crystal). 0 is never the stable charge. r²SCAN's rests on an extended curve.", "HSE06": 1.41, "DD-r²SCAN": 1.51, "HISS": 1.59, "r²SCAN": 1.17}, {"member": "(-2/-3)", "note": "It lies on site 2 of O's 2 kinds (3 Hf at a mean 2.08 Å in the crystal). -2 is never the stable charge. Its own record has further notes. In Ba_Hf–F_O(-2), F has left its site. In Ba_Hf–F_O(-3), F has left its site.", "HSE06": 0.83, "DD-r²SCAN": 0.86, "HISS": 0.9, "r²SCAN": 0.72}]}, {"quantity": "the classical barrier to capturing an electron, in eV, where the level is in the gap and the curves give one under 2.5", "methods_and_checks": ["DFT, in supercells of 120 to 224 sites, with the screened hybrid HSE06, r²SCAN with 1/ε∞ of exact exchange (DD-r²SCAN), the middle-range hybrid HISS and plain r²SCAN. Each has its own band edges and its own curves, along the line between the two charges' minima. A small v is a vacancy. These missed their lab check: half of 16 in HSE06 were 0.12 to 2.3 eV where the measured activation energy is under 0.09, so a high one doesn't show that the real capture is slow."], "members": [{"member": "(+2/+1)", "note": "It lies on site 2 of O's 2 kinds (3 Hf at a mean 2.08 Å in the crystal). Its own record has further notes. HSE06's rests on an extended curve."}, {"member": "(+1/0)", "note": "It lies on site 2 of O's 2 kinds (3 Hf at a mean 2.08 Å in the crystal). 0 is never the stable charge. Its own record has further notes. HSE06's, DD-r²SCAN's and r²SCAN's rest on an extended curve.", "HSE06": 0.01, "DD-r²SCAN": 0.04, "r²SCAN": 0.01}, {"member": "(0/-1)", "note": "It lies on site 2 of O's 2 kinds (3 Hf at a mean 2.08 Å in the crystal). 0 is never the stable charge."}, {"member": "(-2/-3)", "note": "It lies on site 2 of O's 2 kinds (3 Hf at a mean 2.08 Å in the crystal). -2 is never the stable charge. Its own record has further notes. In Ba_Hf–F_O(-2), F has left its site. In Ba_Hf–F_O(-3), F has left its site.", "DD-r²SCAN": 0.04}]}, {"quantity": "the classical barrier to capturing a hole, in eV, where the level is in the gap and the curves give one under 2.5", "methods_and_checks": ["DFT, in supercells of 120 to 224 sites, with the screened hybrid HSE06, r²SCAN with 1/ε∞ of exact exchange (DD-r²SCAN), the middle-range hybrid HISS and plain r²SCAN. Each has its own band edges and its own curves, along the line between the two charges' minima. A small v is a vacancy. These missed their lab check: half of 16 in HSE06 were 0.12 to 2.3 eV where the measured activation energy is under 0.09, so a high one doesn't show that the real capture is slow."], "members": [{"member": "(+2/+1)", "note": "It lies on site 2 of O's 2 kinds (3 Hf at a mean 2.08 Å in the crystal). Its own record has further notes. HSE06's and DD-r²SCAN's rest on an extended curve.", "HSE06": 0.09, "DD-r²SCAN": 0.01, "HISS": 0.03}, {"member": "(+1/0)", "note": "It lies on site 2 of O's 2 kinds (3 Hf at a mean 2.08 Å in the crystal). 0 is never the stable charge. Its own record has further notes."}, {"member": "(0/-1)", "note": "It lies on site 2 of O's 2 kinds (3 Hf at a mean 2.08 Å in the crystal). 0 is never the stable charge. HSE06's, DD-r²SCAN's, HISS's and r²SCAN's rest on an extended curve.", "HSE06": 0.01, "DD-r²SCAN": 0.09, "HISS": 0.05, "r²SCAN": 0.01}, {"member": "(-2/-3)", "note": "It lies on site 2 of O's 2 kinds (3 Hf at a mean 2.08 Å in the crystal). -2 is never the stable charge. Its own record has further notes. In Ba_Hf–F_O(-2), F has left its site. In Ba_Hf–F_O(-3), F has left its site. HSE06's is over 2.5."}]}]}